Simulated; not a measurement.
{"formula": "Sc2O3", "space_group": "Ia-3", "property": "point defect", "of": {"defect": "S on O's site"}, "method": {"name": "DD-RSH-CAM supercell at one k-point, with the atoms relaxed from where r²SCAN left them after a search in PBEsol, and corrected for its size, with r²SCAN's changes of energy in a larger supercell of 160 atoms", "program": "VASP 6.6.1, with our DFT code for the band gap and the permittivities, and pydefect 0.10.1 for the correction", "known_error": "This sort of defect wasn't checked systematically, but donors' levels deeper than 0.1 eV were 0.4 eV from measured ones on average, and anion vacancies' 0.2 eV; those tests had no larger supercell and no relaxation in the hybrid."}, "notes": ["No charge more positive than +4 was calculated, though it may reach one, so a level may be missing. An electron that might trap itself beside it wasn't sought. Only the nearest neighbours are listed, so longer bonds may be left out.", "In our tests on nine oxides of Zn, Cd or main-group metals, DD-RSH-CAM's gap was always wider than the measured one, by 0.7 eV on average. So this gap may be too wide, and levels may lie nearer one edge or both than is given.", "The remaining notes are on the crystal's structure and ground state.", "The gap in r²SCAN is typically 20 to 30% too narrow, by our tests."], "caution": "The crystal's structure or ground state is in some doubt; see the notes after the results.", "values": {"host_band_gap_eV": 7.29, "stable_charges": [4, 2, 0], "further_charges_may_be_stable": true, "transition_levels": [{"charges": "+4/+2", "above_valence_band_eV": 2.49, "below_conduction_band_eV": 4.79}, {"charges": "+2/0", "above_valence_band_eV": 2.85, "below_conduction_band_eV": 4.44}]}, "structure": {"cell": {"a": 9.836}, "sites": [["Sc", "8a", 0, 0, 0], ["Sc", "24d", 0.2859, 0, 0.25], ["O", "48e", 0.0955, 0.1415, 0.6312]], "relaxed_in": "r²SCAN", "starting_structure": "a measured one from the Crystallography Open Database"}, "ground_state": {"method": "r²SCAN", "program": "our DFT code", "energy_above_hull_meV_per_atom": 0, "magnetic_order": "none"}, "notes_on_the_results": {"notes": ["Charges from +4 to −2 were calculated, in a supercell of 80 atoms whose images lie 9.8 Å apart. There, at one mean-value k-point, away from Γ, VASP relaxed 47 defect structures with PBEsol, and then, with r²SCAN, the best at each charge that the defect held. A relaxation stops, often at its first step in the second functional, once it is predicted to gain under 4 meV more in the first or 8 meV in the second, and that gain is counted. One that runs out of steps may have up to 50 meV left. The size correction (after Kumagai and Oba) uses a static permittivity of 15.6.", "VASP then relaxed the perfect cell and six of the defect's structures in DD-RSH-CAM, on the same lattice. The perfect cell's atoms moved by up to 0.02 Å, which gained 0.05 eV, and the defect's structures were given the same moves beforehand. The valence-band top is the perfect cell's highest level, moved by r²SCAN's step from its k-point to the true top. The gap of 7.29 eV is DD-RSH-CAM's by our DFT code on r²SCAN's structure, plus the 0.05 eV by which relaxing widened it at the cell's k-point. DD-RSH-CAM's share of exact exchange falls from 100% at short range to 24% at long range, which is the inverse of the crystal's electronic permittivity, and is half way between at 0.3 Å.", "With r²SCAN, VASP also relaxed the states that are stable or nearly so in a larger supercell, of 160 atoms whose images lie 13.9 Å apart, and corrected them likewise. That changed their energies by +0.10 eV at +4, +0.15 eV at +3, +0.03 eV at +2, −0.05 eV at +1 and −0.04 eV at 0. DD-RSH-CAM wasn't run in that cell, and its energies at those charges are given the same changes.", "As the Fermi level rises through the gap, the defect's charge goes from +4 to +2, then 0. (+4/+2) lies 2.49 eV above the valence-band top and 4.79 eV below the conduction-band bottom. It takes more than one electron at once (negative U), and there the charge +3 lies 1.47 eV higher. (+2/0) lies 2.85 eV above the valence-band top and 4.44 eV below the conduction-band bottom. It takes more than one electron at once (negative U), and there the charge +1 lies 0.36 eV higher. No negative state was found to be stable in the gap.", "Counting from the valence-band top, the study from r²SCAN's energies, in HSE06's gap of 5.7 eV, has (+4/+2) at 1.45 eV; (+2/0) at 1.89 eV. That puts (+4/+2) 4.24 eV and (+2/0) 3.80 eV below HSE06's conduction-band bottom.", "At a charge of 0, it has 4 Sc at 2.31 to 2.49 Å and 1 O at 2.69 Å, where O had 4 Sc at 2.08 to 2.15 Å and 1 O at 2.86 Å, and lies 0.3 Å off the site. At a charge of +2, it has 1 O at 1.65 Å, where O had 4 Sc at 2.08 to 2.15 Å (of which 4 Sc are now 2.33 to 3.04 Å away), and lies 0.8 Å off the site. At a charge of +4, it has 2 O at 1.57 Å, where O had 4 Sc at 2.08 to 2.15 Å (of which 4 Sc are now 2.48 to 3.75 Å away), and lies 1.9 Å off the site, and one Sc atom has moved 1.5 Å away from the defect's site.", "The defect's own relaxation in DD-RSH-CAM gained 0.12 eV at +4, 0.12 eV at +3, 0.06 eV at +2, 0.04 eV at +1 and 0.01 eV at 0.", "The following capture's numbers are only for information, and aren't settled, since one of its two states isn't counted as stable. At a charge of +2 the defect can capture an electron from the conduction-band bottom, which frees 4.08 eV. The atoms then move, by 2.7 amu^½ Å in mass-weighted distance, and give 2.23 eV to phonons, so the emission peaks at 1.85 eV. Of that relaxation, 0.33 eV is the correction for the cell's size, mostly for the ions' polarisation beyond it. The motion and its forces are only those within the cell. By the forces that set off that motion, the phonons' mean energy is 58 meV, and so the Huang–Rhys factor is 38. That makes the band 0.85 eV wide at half its height in the cold, and 0.94 eV at 300 K. The two states' parabolas cross 0.38 eV up, which is the classical barrier to capture without light. Any error in DD-RSH-CAM's gap passes into these energies. This capture is at the level (+2/+1), 3.20 eV above the valence-band top and 4.08 eV below the conduction-band bottom. That isn't among the levels above, since the state at a charge of +1 misses being stable by 0.36 eV where it comes nearest. In that state, with one unpaired electron and 82% of the atoms' spin on one O and one S, it has 1 O at 2.27 Å and 4 Sc at 2.32 to 2.76 Å, where O had 4 Sc at 2.08 to 2.15 Å, and lies 0.6 Å off the site.", "The remaining notes are on the crystal's structure and ground state.", "Only estimates put some other structures of this formula higher, so one may still be lower. They rest partly on a stored DFT result in ABINIT's r²SCAN, shifted by a fit to the scale of our DFT code's r²SCAN, and partly on a structure that a learned potential relaxed, and DFT didn't."]}, "run_times": {"this_property": ["Our DFT code, r²SCAN DFPT permittivity and Born charges with their ground state (40 atoms, 3×3×3 k-mesh, further k-points of its own for the field's response): 35 s on 16 vCPUs (AMD EPYC).", "Our DFT code, RPA@r²SCAN dielectric matrix at one q-point with its ground state (40 atoms, 1 k-point, 1,985 empty bands, 150 eV screening cutoff): 77 s on 16 vCPUs (Intel Xeon).", "Our DFT code, DD-RSH-CAM single point (40 atoms, 3×3×3 k-mesh): 1.9 min on 16 vCPUs (AMD EPYC).", "Our DFT code, DD-RSH-CAM's screened stand-in single point with band energies (40 atoms, 3×3×3 k-mesh, bands at 3 k-points): 4.7 min on 16 vCPUs (Intel Xeon).", "Our DFT code, r²SCAN single point (40 atoms, 3×3×3 k-mesh): 9 s on 4 vCPUs (AMD EPYC).", "Our DFT code, HSE06 single point with band energies (40 atoms, 3×3×3 k-mesh, bands at 3 k-points): 2.1 min on 16 vCPUs (AMD EPYC).", "Our DFT code, r²SCAN single point with band energies (40 atoms, 4×4×4 k-mesh, bands at 4 k-points): 6 s on 16 vCPUs (AMD EPYC).", "Our DFT code, r²SCAN DFPT Γ-point phonons, permittivity and Born charges with their ground state (40 atoms, 3×3×3 k-mesh, further k-points of its own for the field's response): 77 s on 16 vCPUs (AMD EPYC).", "pydefect, finite-size charge corrections, 68 runs: 2 to 5 s each on 4 vCPUs, summing to 2.6 min.", "Its runs, timed or not, include those on the perfect crystal, and the semilocal search for the defect's structures."]}}